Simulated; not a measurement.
{"formula": "BaTiF6", "space_group": "Fm-3m", "property": "relaxed structure and formation energy", "method": {"name": "r²SCAN", "program": "dft", "known_error": "On oxides and halides in our tests, it missed measured formation enthalpies by 0.07 eV per atom and volumes by 1% on average. Its competing phases and elements may have used any of our builds. Put on one zero, their energies agreed within 0.13 meV per atom in nine of ten, but about one magnetic run in fifty ended in another state."}, "notes": ["A learned potential took the relaxation's first steps, and DFT finished it. No distortion of lower symmetry was looked for, except any that an order of spins or orbitals brings, so the crystal may be unstable against one.", "The hull is built from a list of measured and predicted phases of these elements, in the same method. Most of those were relaxed by a learned potential and then loosely by DFT, which in a few left the potential's cell as it was.", "In our tests the cohesive energies of 22 transition metals missed by 0.4 eV per atom on average, and a compound carries its elements' errors in proportion.", "The formation energy is relative to bcc Ba, ω-Ti (lower in r²SCAN than its usual form) and F₂ molecules.", "The gap of a halide in r²SCAN is typically 25 to 35% too narrow, by our tests."], "values": {"formation_energy_eV_per_atom": -3.902, "energy_above_hull_meV_per_atom": 71, "cohesive_energy_eV_per_atom": 5.4, "band_gap_eV": 5.54, "gap_is_direct": true, "least_direct_gap_eV": 5.54, "density_g_per_cm3": 2.78, "volume_Å3_per_atom": 22.3, "magnetic_order": "none", "dimensions_of_bonding": 3, "is_polar": false, "nearest_neighbours_Å": {"Ti–F": 1.87, "Ba–F": 2.6}, "neighbours": {"Ba": "6 F at 2.60 Å [BaF₆ octahedron]", "Ti": "6 F at 1.87 Å [TiF₆ octahedron]", "F": "1 Ti at 1.87 Å and 1 Ba at 2.60 Å"}, "lowest_mixture_of_other_formulas": [{"formula": "BaTi2F10", "space_group": "C2/c", "share_of_atoms": 0.812, "formation_energy_eV_per_atom": -3.806, "structure_is_by_analogy": true}, {"formula": "BaF2", "space_group": "Fm-3m", "share_of_atoms": 0.188, "formation_energy_eV_per_atom": -4.183, "structure_is_from": "the Materials Project"}], "energy_above_that_mixture_meV_per_atom": -25}, "structure": {"cell": {"a": 8.936}, "sites": [["Ba", "4a", 0, 0, 0], ["Ti", "4b", 0.5, 0.5, 0.5], ["F", "24e", 0.2905, 0, 0]], "relaxed_in": "r²SCAN", "before_relaxation": {"source": "a calculated one from the Alexandria database", "space_group": "Fm-3m", "cell": {"a": 9.017}, "sites": [["Ba", "4a", 0, 0, 0], ["Ti", "4b", 0.5, 0.5, 0.5], ["F", "24e", 0.2901, 0, 0]]}}, "notes_on_the_results": {"notes": ["Through its 6 F, Ba shares corners with 6 Ti. Through its 6 F, Ti shares corners with 6 Ba.", "The crystal lies 71 meV per atom above another structure of this formula, one from the Materials Project in space group R-3m. That structure has a formation energy of −3.973 eV per atom and 14.3 Å³ per atom, and is listed with 8 atoms in its primitive cell. On its own mesh of k-points, that structure's gap is 5.0 eV in r²SCAN. The Materials Project or the COD lists a sample in that space group.", "The relaxed crystal is itself among the listed phases, one built by analogy with a form of CaTiF₆.", "No moments survive from a start with parallel spins.", "The band gap is direct, at Γ. The conduction bands are as low at X, to within 0.01 eV."]}, "run_times": {"relaxation_and_ground_state": ["The learned potential PET-MAD, first guess at the structure, which DFT may not use (8 atoms): 11 s on 4 vCPUs (AMD EPYC).", "r²SCAN single point, 2 runs (8 atoms): 7 s (6×6×6 k-mesh) and 8 s (4×4×4 k-mesh, spin-polarised) on 4 vCPUs (AMD EPYC).", "r²SCAN relaxation (8 atoms, 4×4×4 k-mesh, 5 steps): 8 s on 4 vCPUs (AMD EPYC).", "r²SCAN single point with band energies, 2 runs (8 atoms, 4×4×4 k-mesh): 5 s (bands at 11 k-points) and 8 s (bands at 32 k-points) on 4 vCPUs (AMD EPYC).", "Together these used 3.1 vCPU-minutes."]}}